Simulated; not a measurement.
{"formula": "TlCuZrTeS2", "space_group": "Cmcm", "property": "band gap", "method": {"name": "HSE06, without phonons or spin–orbit coupling, but for the values that name the coupling", "program": "dft", "known_error": "In our tests on nine compounds of Cu with an early transition metal, HSE06 was usually too wide, by 0.3 eV on average, and in two such oxides of Ag it was within 0.25."}, "notes": ["HSE06's band edges were sought on its k-mesh, at points where the ground state's bands lie at or near their edges, and where its own levels pointed to a narrower gap. So a place that symmetry doesn't fix is usually taken from those bands, and is only rough.", "The change that spin–orbit coupling makes to the gap is from HSE06 made self-consistent with it.", "Coordinates of k are in the reciprocal axes of the conventional cell.", "The remaining notes are on the crystal's structure and ground state.", "r²SCAN+rVV10 puts Cu's and Ag's filled d levels too high, so such a compound's gap is typically 0.6 to 1.1 eV too narrow, and can close."], "caution": "Some of these results are doubtful; see the notes after them.", "values": {"band_gap_eV": 0.09, "gap_type": "indirect", "valence_top_at": "zone-boundary point k = (0, 1, 0)", "conduction_bottom_at": "near k = (0.43, 1, 0)", "least_direct_gap_eV": 0.42, "least_direct_gap_at": "zone-boundary point k = (0, 1, 0)", "band_gap_with_spin_orbit_eV": 0.0}, "structure": {"cell": {"a": 3.801, "b": 15.16, "c": 10.348}, "sites": [["Tl", "4c", 0, 0.2197, 0.25], ["Cu", "4c", 0, 0.5266, 0.25], ["Zr", "4a", 0, 0, 0], ["Te", "4c", 0, 0.9098, 0.25], ["S", "8f", 0, 0.3924, 0.5651]], "relaxed_in": "r²SCAN+rVV10", "starting_structure": "a calculated one from the Open Quantum Materials Database"}, "ground_state": {"method": "r²SCAN+rVV10", "program": "dft", "energy_above_hull_meV_per_atom": 48, "band_gap_eV": 0.0, "band_gap_with_spin_orbit_eV": 0.0, "magnetic_order": "none"}, "notes_on_the_results": {"notes": ["With the coupling, any gap is under 0.05 eV."]}, "run_times": {"this_property": ["HSE06 single point with band energies, 8 runs (12 atoms): from 12 s (20 k-points, bands at 5 k-points) to 62 s (81 k-points, bands at 5 k-points) on 16 vCPUs (Intel Xeon), summing to 4.3 min.", "HSE06 single point, 3 runs (12 atoms): from 19 s (20 k-points) to 32 s (81 k-points) on 16 vCPUs (Intel Xeon), summing to 82 s.", "HSE06+SOC single point with band energies (12 atoms, 48 k-points, bands at 1 k-point): 2.9 min on 32 vCPUs (Intel Xeon).", "Together these used 3.0 vCPU-hours."]}}